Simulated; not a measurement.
{"film": "amorphous In–Zn oxide (In:Zn = 2:1)", "defect": "an oxygen vacancy", "method": "Plane-wave PAW DFT in VASP 6.6.1, with the potentials In_d, Ga_d_GW, Zn, O and H, at 450 eV, in a periodic amorphous cell of about 72 metal atoms, made self-consistent at the one k-point (¼, ¼, ¼). Each run begins with a rough one in PBEsol, which in a charged cell gives a BRMIX warning, as it starts from neutral atoms. Every run is a single point at a structure that r²SCAN relaxed in our DFT code, in a cell that a learned potential had quenched. A defect's structure is a minimum from a search about one site. It needn't be the lowest there, nor its charge the stable one. The cell has one defect for about 100 O, and a uniform background cancels any charge. Its O are matched to the perfect film's by the least movement, which also names any vacant site, and a distance from the defect is from the nearest of that site and its H. r²SCAN and LAK are meta-GGAs, and HSE06 is a screened hybrid. A hyperfine coupling, as ESR or ENDOR sees it, is between the cell's one unpaired electron and a nucleus, with the atoms at rest, scalar relativity and no spin–orbit coupling. It has an isotropic (Fermi contact) part and a dipolar one, and its principal values include both. The core's polarisation is included for O, and left out for the metals. The nuclear g-factors are 5.586 for ¹H, −0.758 for ¹⁷O, 1.231 for ¹¹⁵In, 1.344 for ⁶⁹Ga and 0.350 for ⁶⁷Zn, from PySCF's table. An atom's spin is that within its own sphere, so the atoms' spins add up to less than one, and H's small sphere holds only about 37% of a neutral H atom's. The spread is the share of the atoms over which the spin lies, by the participation ratio of their spins' sizes. The pattern's standard deviation is that in field of all the ESR lines together, resolved splittings included, from the couplings of all the cell's In, Ga and H, taken as those isotopes, over all directions, at a g of 2 and in a much greater field. It isn't one line's width, and where one nucleus gives most of it, ESR may see separate lines. In, Ga and Zn count as bonded to O within 2.65, 2.35 and 2.5 Å, and to H within 2.45, 2.2 and 2.25, and H to O within 1.3.", "film's_making": "The film is modelled by 8 cubic, periodic and stoichiometric cells of 168 atoms, with no surface and no hydrogen of their own. A learned potential cooled each from a melt, at 30 K/ps from 1,900 to 700 K, at no pressure. Most compositions were cooled more slowly, but those like this one then tend to crystallise. r²SCAN relaxed the cells to zero pressure, though a cube keeps a shear stress of about 1 GPa, and aged them: it put a vacancy (neutral, and +2) or a proton at each O, or a hydride beside each metal atom, relaxed, undid that and relaxed again, and kept any form that was over 0.04 eV lower with no O–O or metal–metal bond. A wider search can still find lower ones. A sputtered or ALD film isn't made so, and its structure may differ.", "known_errors": "Such a form is almost never the stable one, and many sites have none. Of about 2,100, 99% lay over the mean of the two neighbouring charges in HSE06, and a neutral H atom by 1.7 to 3.2 eV. In eight small radicals in r²SCAN, each element's largest principal values were on average within 3% of those of PySCF with all electrons. In another, whose spin lies in a p orbital of O, r²SCAN's isotropic part there was 50% too large, and HSE06's 4%. At a Zn with spin in its d shell, the core's term that is left out can exceed the isotropic coupling. In six defects' cells in r²SCAN, four k-points moved the largest isotropic coupling by at most 3%, though in three the gap closed, so a larger cell, which wasn't tried, might not hold the electron so. LAK's and HSE06's values are at r²SCAN's structure, and would differ at their own. No second code has repeated a film.", "lab_check": "Against the largest principal values at ten nuclei, of interstitial Zn in ZnSe, H in CaF₂, muonium in MgO and the radicals ZnH, GaO and InO, HSE06's median miss was 5%, with eight within 30%, which passes our bars of 15% and three quarters. r²SCAN's was 5%, and LAK's 6%. But the only Ga and In among them, in GaO and InO, were 46 and 68% too small in HSE06, 30 and 44% in r²SCAN, and 10 and 12% in LAK. We found no measured coupling of a vacancy, or in a film.", "series": "Hyperfine couplings: oxygen vacancies in amorphous In–Zn oxide (In:Zn = 2:1)", "cell": {"name": "cell 8, site 97", "atoms_with_no_defect": "In48 Zn24 O96", "side_Å": 13.08, "film's_density_g/cm³": 6.48}, "charge": "+1", "metals_about_the_vacant_site_in_the_perfect_film": "In3", "atoms_within_4_Å_of_the_defect_or_described_below,_by_their_numbers_in_this_cell,_xyz_in_Å": "the vacant site: 0.00 0.00 0.00; In 32: 0.90 -0.55 -1.01; In 25: -0.49 1.29 1.27; O 110: -0.63 -0.47 2.60; O 92: 0.31 -2.72 -0.35; O 100: 1.36 1.14 -2.27; O 145: 2.69 -1.05 0.01; O 159: -2.42 1.54 0.55; O 163: 0.13 -1.33 -2.74; O 120: 0.23 3.09 0.26; O 98: 1.52 1.39 2.34; O 102: -2.62 -0.15 -2.01; In 29: -1.24 -2.90 1.21; Zn 49: 1.48 2.86 -1.44; O 164: -2.97 -1.81 0.63; In 36: 3.24 0.52 1.31; O 74: 2.81 2.22 0.11; Zn 65: -3.48 0.02 1.20; Zn 70: -1.31 -0.37 -3.51; Zn 66: -3.02 -2.06 -1.30; In 24: 4.09 -2.20 -1.03; In 8: -2.04 -1.21 4.03", "about_this_form": ["In r²SCAN this form's highest filled level lies over the conduction edge or within 0.6 eV of it, so in a larger cell the band may take its electrons."], "electrons": "one more than O²⁻, OH⁻, H⁻ and H₂ need", "spin's_spread": {"r²SCAN": 0.07, "LAK": 0.062, "HSE06": 0.052}, "atom_with_the_most_spin_in_its_sphere": {"r²SCAN": "In 32", "LAK": "In 32", "HSE06": "In 32"}, "nuclei,_which_are_any_H_and_the_atoms_with_the_most_spin_or_contact_density": [{"nucleus": "¹¹⁵In of atom 32", "neighbours": "O at 2.05, 2.12, 2.15 and 2.35 Å; nearest metal In at 3.25 Å", "from_the_defect_Å": 1.46, "in_the_perfect_film": "O at 2.05, 2.05, 2.06, 2.18 and 2.34 Å; nearest metal Zn at 3.27 Å", "moved_from_there_Å": 0.59, "spin_in_s,_p_and_d": {"r²SCAN": "0.072 0.067 0.008", "LAK": "0.080 0.078 0.006", "HSE06": "0.089 0.071 0.010"}, "isotropic_coupling_MHz": {"r²SCAN": 2166, "LAK": 2288, "HSE06": 2457}, "principal_values_MHz": {"r²SCAN": [2091, 2095, 2311], "LAK": [2202, 2208, 2453], "HSE06": [2373, 2378, 2620]}}, {"nucleus": "¹¹⁵In of atom 25", "neighbours": "O at 2.08, 2.18, 2.22, 2.26 and 2.28 Å; nearest metal In at 3.01 Å", "from_the_defect_Å": 1.88, "in_the_perfect_film": "O at 2.04, 2.11, 2.18, 2.24, 2.27 and 2.48 Å; nearest metal In at 3.10 Å", "moved_from_there_Å": 0.24, "spin_in_s,_p_and_d": {"r²SCAN": "0.028 0.031 0.012", "LAK": "0.028 0.035 0.012", "HSE06": "0.035 0.035 0.012"}, "isotropic_coupling_MHz": {"r²SCAN": 805, "LAK": 781, "HSE06": 941}, "principal_values_MHz": {"r²SCAN": [763, 765, 888], "LAK": [732, 735, 875], "HSE06": [893, 896, 1035]}}, {"nucleus": "¹⁷O of atom 100", "neighbours_(and_how_many_O_each_metal_has)": "Zn at 1.91 Å (5 O), Zn at 1.94 Å (4 O), In at 2.15 Å (4 O)", "from_the_defect_Å": 2.87, "in_the_perfect_film": "Zn at 1.95 Å (4 O), Zn at 2.02 Å (5 O), In at 2.18 Å (5 O), In at 2.44 Å (6 O)", "moved_from_there_Å": 0.66, "spin_in_s,_p_and_d": {"r²SCAN": "0.005 0.055 0.000", "LAK": "0.005 0.059 0.000", "HSE06": "0.006 0.057 0.000"}, "isotropic_coupling_MHz": {"r²SCAN": -42.1, "LAK": -45.2, "HSE06": -44.6}, "principal_values_MHz": {"r²SCAN": [-31.6, -32.1, -62.6], "LAK": [-35.0, -35.1, -65.6], "HSE06": [-33.3, -33.7, -66.9]}}, {"nucleus": "¹⁷O of atom 159", "neighbours_(and_how_many_O_each_metal_has)": "Zn at 1.96 Å (4 O), In at 2.08 Å (5 O), In at 2.11 Å (5 O)", "from_the_defect_Å": 2.92, "in_the_perfect_film": "In at 2.11 Å (6 O), Zn at 2.12 Å (4 O), In at 2.17 Å (5 O), In at 2.47 Å (6 O)", "moved_from_there_Å": 0.32, "spin_in_s,_p_and_d": {"r²SCAN": "0.002 0.033 0.000", "LAK": "0.003 0.037 0.000", "HSE06": "0.003 0.032 0.000"}, "isotropic_coupling_MHz": {"r²SCAN": -21.4, "LAK": -22.5, "HSE06": -22.1}, "principal_values_MHz": {"r²SCAN": [-14.9, -15.2, -34.0], "LAK": [-15.7, -15.9, -35.8], "HSE06": [-15.6, -15.8, -34.8]}}, {"nucleus": "¹¹⁵In of atom 24", "neighbours": "O at 2.06, 2.09, 2.15, 2.15 and 2.30 Å; nearest metal In at 3.38 Å", "from_the_defect_Å": 4.75, "in_the_perfect_film": "O at 2.06, 2.07, 2.15, 2.18 and 2.24 Å; nearest metal Zn at 3.30 Å", "moved_from_there_Å": 0.17, "spin_in_s,_p_and_d": {"r²SCAN": "0.005 0.002 0.001", "LAK": "0.005 0.002 0.001", "HSE06": "0.005 0.002 0.001"}, "isotropic_coupling_MHz": {"r²SCAN": 166, "LAK": 137, "HSE06": 147}, "principal_values_MHz": {"r²SCAN": [163, 163, 171], "LAK": [134, 134, 143], "HSE06": [144, 145, 153]}}, {"nucleus": "¹¹⁵In of atom 8", "neighbours": "O at 2.08, 2.10, 2.13, 2.18 and 2.23 Å; nearest metal In at 3.12 Å", "from_the_defect_Å": 4.67, "in_the_perfect_film": "O at 2.05, 2.07, 2.14, 2.20 and 2.22 Å; nearest metal Zn at 3.18 Å", "moved_from_there_Å": 0.13, "spin_in_s,_p_and_d": {"r²SCAN": "0.004 0.002 0.000", "LAK": "0.004 0.002 0.001", "HSE06": "0.004 0.002 0.000"}, "isotropic_coupling_MHz": {"r²SCAN": 114, "LAK": 99, "HSE06": 105}, "principal_values_MHz": {"r²SCAN": [112, 112, 118], "LAK": [96, 97, 104], "HSE06": [103, 103, 110]}}], "ESR_pattern's_standard_deviation_mT": {"whole": {"r²SCAN": 239.1, "LAK": 249.4, "HSE06": 271.4}, "without_the_nucleus_that_adds_most": {"r²SCAN": 87.7, "LAK": 83.4, "HSE06": 99.8}}, "run_times": ["r²SCAN single point with spin, and hyperfine couplings, in VASP (167 atoms): 1,065 s on 16 vCPUs (Intel Xeon).", "LAK single point with spin, and hyperfine couplings, in VASP (167 atoms): 2,400 s on 16 vCPUs (AMD EPYC).", "HSE06 single point with spin, and hyperfine couplings, in VASP (167 atoms): 4,334 s on 32 vCPUs (AMD EPYC)."]}